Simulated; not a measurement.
{"formula": "Ba4SeS3", "space_group": "Cmmm", "property": "point defect", "of": {"defect": "interstitial Se"}, "method": {"name": "HSE06 supercell at one k-point, with the atoms held where r²SCAN+rVV10 left them after a search in PBEsol, and corrected for its size", "program": "VASP 6.6.1, with our DFT code for the band gap and the permittivities, and pydefect 0.10.1 for the correction"}, "notes": ["Charges from +2 to −2 were calculated, in a supercell of 48 atoms whose images lie 12.1 Å apart. There, at one mean-value k-point, away from Γ, VASP relaxed 24 defect structures with PBEsol, and then, with r²SCAN+rVV10, the best at each charge that the defect held. A relaxation stops, often at its first step in the second functional, once it is predicted to gain under 4 meV more in the first or 8 meV in the second, and that gain is counted. One that runs out of steps may have up to 50 meV left. The size correction (after Kumagai and Oba) uses a static permittivity of 12.7.", "VASP then ran HSE06 on six of the defect's structures and on the perfect cell, with the atoms held. Those are the states that were stable in r²SCAN or might become so, and the hybrid hasn't tested any other charge. The valence-band top is the perfect cell's highest level, moved by r²SCAN's step from its k-point to the true top, and the gap of 3.0 eV is HSE06's by our DFT code.", "Only its likeliest places were calculated, so a lower one may have been missed. Only the nearest neighbours are listed, so longer bonds may be left out.", "The remaining notes are on the crystal's structure and ground state.", "The gap in r²SCAN+rVV10 is typically 20 to 30% too narrow, by our tests."], "caution": "Some of these results are doubtful; see the notes after them.", "values": {"host_band_gap_eV": 2.99, "stable_charges": [2, 0, -2], "further_charges_may_be_stable": true, "transition_levels": [{"charges": "+2/0", "above_valence_band_eV": 0.67, "below_conduction_band_eV": 2.33}, {"charges": "0/-2", "above_valence_band_eV": 2.84, "below_conduction_band_eV": 0.15}]}, "structure": {"cell": {"a": 9.118, "b": 12.894, "c": 4.558}, "sites": [["Ba", "4g", 0.2446, 0, 0], ["Ba", "4j", 0, 0.2473, 0.5], ["Se", "2c", 0.5, 0, 0.5], ["S", "2d", 0, 0, 0.5], ["S", "4e", 0.25, 0.25, 0]], "relaxed_in": "r²SCAN+rVV10", "starting_structure": "a calculated one from the Alexandria database"}, "ground_state": {"method": "r²SCAN+rVV10", "program": "our DFT code", "energy_above_hull_meV_per_atom": 5, "magnetic_order": "none"}, "notes_on_the_results": {"notes": ["As the Fermi level rises through the gap, the defect's charge goes from +2 to 0, then −2. (+2/0) lies 0.67 eV above the valence-band top and 2.33 eV below the conduction-band bottom. It takes more than one electron at once, but there the charge +1 lies 0.02 eV higher, so near that a negative U isn't shown. (0/−2) lies 2.84 eV above the valence-band top and 0.15 eV below the conduction-band bottom. It takes more than one electron at once (negative U), and there the charge −1 lies 0.21 eV higher.", "Counting from the valence-band top, the study from r²SCAN+rVV10's energies, in the same gap, has (+2/+1) at 0.63 eV; (+1/0) at 0.74 eV; (0/−2) at 2.78 eV.", "At a charge of −2, it has 4 Ba at 2.91 Å and 4 S at 3.26 Å. At a charge of 0, it has 1 S at 2.28 Å. At a charge of +2, it has 2 S at 2.43 Å and 1 Se at 2.62 Å, and one Ba atom has moved 1.0 Å away from it.", "That near the conduction-band bottom, and at so high a charge, (0/−2) may not lie in the gap at all, given the error of the correction for the cell's size. Not every starting structure settled in the search for a distortion that traps a hole at a charge of −2, so a lower state at a charge of −1 may have been missed.", "HSE06 often makes so wide a gap too narrow, by a few tenths of an eV or, in the widest, by over 2 eV, so levels may lie further from one edge or both than is given, and one just inside the true gap may be missed."], "on_the_method": {"known_error": "This sort of defect wasn't checked systematically, but donors' levels deeper than 0.1 eV were 0.3 eV from measured ones on average, and anion vacancies' 0.5 eV."}}, "run_times": {"this_property": ["Our DFT code, r²SCAN single point, 2 runs (8 atoms): 7 s (32 k-points) and 11 s (128 k-points) on 4 vCPUs (AMD EPYC).", "Our DFT code, r²SCAN single point with band energies, 2 runs (8 atoms, 32 k-points): 9 s (bands at 15 k-points) and 15 s (bands at 63 k-points) on 4 vCPUs (AMD EPYC).", "Our DFT code, HSE06 single point with band energies (8 atoms, 45 k-points, bands at 3 k-points): 53 s on 16 vCPUs (Intel Xeon).", "Our DFT code, r²SCAN single point with band energies (8 atoms, 105 k-points, bands at 4 k-points): 14 s on 4 vCPUs (Intel Xeon).", "Our DFT code, r²SCAN DFPT Γ-point phonons, permittivity and Born charges with their ground state (8 atoms, 54 k-points, further k-points of its own for the field's response): 37 s on 16 vCPUs (Intel Xeon).", "pydefect, finite-size charge corrections, 34 runs: 2 to 7 s each on 4 vCPUs, summing to 86 s.", "Its runs, timed or not, include those on the perfect crystal, and the semilocal search for the defect's structures."]}}